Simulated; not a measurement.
{"formula": "TmCu2In", "space_group": "Fm-3m", "property": "Bader charges", "method": {"name": "r²SCAN, with Bader's analysis of the density", "program": "our DFT code", "known_error": "In our tests on ten compounds of lanthanides with 4f in the core, our DFT code's charge on the lanthanide was 0.03 to 0.08 e higher than VASP's, and no other element's differed by more."}, "notes": ["A Bader charge is not an oxidation state: in a salt it's usually smaller, and in an alloy it also counts how the atoms share the space.", "Our own script averages the atoms' charges, and gives any maximum of the density on a bond between two like atoms of a non-metal or metalloid to those atoms.", "Electrons between the atoms, as in an electride, count as an atom's unless the density has a maximum there.", "The remaining notes are on the crystal's structure and ground state.", "Tm is calculated as trivalent, with its 4f electrons held in the core, so their moment and levels are left out. Its PAW file is pslibrary's, regenerated with an added f projector that was set by agreement with VASP."], "values": {"mean_charges_e": {"Tm": 1.49, "Cu": -0.64, "In": -0.2}, "mean_basin_volumes_Å3": {"Tm": 14.9, "Cu": 16.8, "In": 20.7}}, "structure": {"cell": {"a": 6.514}, "sites": [["Tm", "4a", 0, 0, 0], ["Cu", "8c", 0.25, 0.25, 0.25], ["In", "4b", 0.5, 0.5, 0.5]], "relaxed_in": "r²SCAN", "starting_structure": "a measured one from the Crystallography Open Database"}, "ground_state": {"method": "r²SCAN", "program": "our DFT code", "energy_above_hull_meV_per_atom": 33, "magnetic_order_without_4f_moments": "none"}, "run_times": {"this_property": ["Our DFT code, r²SCAN single point with Bader charges (4 atoms, 15×15×15 k-mesh): 17 s on 4 vCPUs (AMD EPYC)."]}}